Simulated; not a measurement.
{"formula": "La6In2O", "space_group": "Fm-3m", "property": "optical response and colour of a metal", "method": {"name": "r²SCAN", "program": "dft", "known_error": "In our tests on 21 metals, its reflectance near 633 nm missed the measured one by 4 percentage points in the median, but by 19 to 28 in copper, TiN and AuAl₂, and in an earlier test by 38 in VN."}, "notes": ["The spectrum is that of independent particles, without local fields or spin–orbit coupling. The free electrons' damping isn't calculated, but taken as 0.1 eV. The transitions between bands are smeared by 0.1 eV, and their lifetimes, which would smooth peaks and dips, are left out.", "r²SCAN misplaces the f levels of La, so the transitions from or to them are unreliable."], "caution": "Some of these results are doubtful; see the notes after them.", "values": {"unscreened_plasma_energy_of_free_electrons_eV": null, "reflectance_percent": null, "colour_CIELAB": null}, "structure": {"cell": {"a": 10.27}, "sites": [["La", "24e", 0.2466, 0, 0], ["In", "8c", 0.25, 0.25, 0.25], ["O", "4a", 0, 0, 0]], "relaxed_in": "r²SCAN", "starting_structure": "a calculated one from the Alexandria database"}, "ground_state": {"method": "r²SCAN", "program": "dft", "energy_above_hull_meV_per_atom": 93, "magnetic_order": "antiferromagnetic"}, "notes_on_the_results": {"notes": ["The DFT code's run for the spectrum lost most of the crystal's weak moments, so these figures aren't those of its magnetic state. They aren't given as values.", "The free electrons' plasma energy is 2.60 eV. The mean ε₁ first rises through zero at 0.25 eV, but with an ε₂ of 172 that is too damped to count as a plasmon. The lowest zero that is sharp, or has little loss, is the plasmon at 8.74 eV.", "The transitions between bands give a mean ε₂ of 71 at 0.5 eV, 26 at 1 eV, 18 at 2 eV, 6.7 at 3 eV and 9.0 at 5 eV. Up to 8 eV, it has a local peak of 9.5 at 4.1 eV. It is already over 1 at 0.3 eV, the lowest energy that is looked at, so no onset is given. A clear window, in which it stays under 1 just above the plasmon, is looked for only where the plasmon lies under 5 eV.", "At 633 nm (1.96 eV) the mean ε is −4.6 + 18i, so that −ε₁/ε₂ is 0.25, and a flat surface reflects 57%, as a mean over polarisations.", "It reflects 56% at 450 nm, 58% at 550 nm and 58% at 650 nm. In daylight that is a lightness L* of 81, with a* = −2 (red is positive and green negative) and b* = 2 (yellow is positive and blue negative), for a chroma of 3.", "An opaque piece absorbs 41% of sunlight (AM1.5G), and a free film 10 nm thick would pass 27% of daylight.", "A sphere of it in water, far smaller than the wavelength, has a cross-section for absorption, in μm² for each μm³, of 24 from 400 to 700 nm and 5.2 from 700 to 1350 nm, as means over photon energy. Between 0.5 and 5 eV its most prominent peak is at 3.48 eV, where it is 54 and ε is −0.96 + 5.7i. The sphere's plasmon needs ε₁ near −3.5 and a small ε₂.", "From 800 to 2500 nm the transitions between bands give a mean ε₂ of 33. Within that range their ε₂ is 71 at 0.5 eV, 36 at 0.75 eV, 26 at 1 eV, 25 at 1.25 eV and 31 at 1.5 eV.", "The remaining notes are on the crystal's structure and ground state.", "Only some starts reach its moments, and DFT often gives such a metal moments that the real one lacks, so this one's may not be real."]}, "run_times": {"this_property": ["r²SCAN single point with independent-particle optics (9 atoms, 7×7×7 k-mesh, 146 empty bands, spin-polarised): 62 min on 16 vCPUs (AMD EPYC)."]}}